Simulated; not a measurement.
{"formula": "CaAg4Ga2", "space_group": "P4_2/mnm", "property": "electric field gradients and quadrupole couplings", "method": {"name": "r²SCAN", "program": "dft", "known_error": "In our tests on 74 crystals, 83 quadrupole couplings of various elements lay typically 10% from the measured ones, and within 25% four times in five, though small ones can be far off."}, "notes": ["The gradients are for atoms at rest. Vzz is the tensor's principal value of largest size. A coupling is the size of eQVzz/h, for the isotope's tabulated quadrupole moment Q (Stone, IAEA, INDC(NDS)-0833, 2021)."], "caution": "Some of these results are doubtful; see the notes after them.", "values": {"sites": {"Ca": {"Vzz_1e21_V_per_m2": -0.13, "asymmetry": 0.94, "isotope": "43Ca", "quadrupole_coupling_size_MHz": 0.126, "highest_NQR_line_MHz": 0.024}, "Ag": {"Vzz_1e21_V_per_m2": -2.6, "asymmetry": 0.0}, "Ga": {"Vzz_1e21_V_per_m2": 3.82, "asymmetry": 0.64, "Vzz_axis": "at right angles to c", "isotope": "69Ga", "quadrupole_coupling_size_MHz": 15.8, "highest_NQR_line_MHz": 8.42}}}, "structure": {"cell": {"a": 8.132, "c": 4.098}, "sites": [["Ca", "2a", 0, 0, 0], ["Ag", "8i", 0.164, 0.5841, 0], ["Ga", "4f", 0.2843, 0.2843, 0]], "relaxed_in": "r²SCAN", "starting_structure": "a calculated one from the Alexandria database"}, "ground_state": {"method": "r²SCAN", "program": "dft", "energy_above_hull_meV_per_atom": 49, "magnetic_order": "none"}, "notes_on_the_results": {"notes": ["At Ga, a coarser mesh of k-points changes the gradient by 6%.", "By Löwdin's projections, Ga's p orbital along the axis of Vzz holds 0.88 electrons, and the two across it 0.93 each on average. These counts move charge from anions to cations, so they compare only between sites with like neighbours, and to about 0.03 electron. In our tests an imbalance of under 0.2 electron followed the gradient poorly.", "At Ca and Ag, a coarser mesh of k-points may change the gradient by up to a quarter, or by 0.04 × 10²¹ V/m² where it is small.", "Where the asymmetry is near 1, Vzz's sign and axis say little."]}, "run_times": {"this_property": ["r²SCAN single point with electric field gradients (14 atoms, 704 k-points): 14 s on 16 vCPUs (AMD EPYC).", "r²SCAN single point with electric field gradients (14 atoms, 350 k-points): 24 s on 4 vCPUs (AMD EPYC).", "r²SCAN single point (14 atoms, 350 k-points): 30 s on 4 vCPUs (AMD EPYC).", "Together these used 7.3 vCPU-minutes."]}}